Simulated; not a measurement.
{"formula": "C16H15BrN2O2", "space_group": "P2_1", "property": "orbital make-up of the electronic states", "method": {"name": "r²SCAN+rVV10, with Löwdin's projections of the states", "program": "our DFT code", "known_error": "In our tests on 61 crystals, our DFT code and VASP agreed within 0.05 eV on a centre and 1 point on a share nine times in ten, but another choice of orbitals often changes a share by 10 to 60% of itself, and typically moves a centre by 0.1 eV, or by 0.3 for an early metal's d and 0.7 for a metal's p."}, "notes": ["Our DFT code projects the states on free atoms' orbitals, made orthogonal by Löwdin's method, and our own script averages over energy, so counts and shares are approximate.", "A shell's centre is the mean energy of the middle 80% of its filled states, over all its element's atoms, and its marks are the means around their 10% and 90% points. Its count includes its share of the bonds, so a formally empty shell has one too.", "What a shell has below the lowest energy that is counted, as in the 2s bands of N, O and F, is left out, so its count can be short.", "Energies are from the valence-band top, and states are counted down to −12 eV. A shell may have gaps between its marks, so its centre is a mean and needn't be a level. Weight in a distant band can pull a mark far out, and the centre too.", "The shares of the highest filled and the lowest empty state are means over any states that are degenerate with them. Those within 0.3 eV can differ, since a flatter band nearby can outweigh that state.", "The rest of the states lies in shells that aren't named, such as most elements' outer s, or in no orbital, as between the atoms.", "These states are calculated without spin–orbit coupling, which would split Br 4p.", "The remaining notes are on the crystal's structure and ground state.", "In a crystal of molecules, the gap in r²SCAN+rVV10 was typically 35 to 45% narrower than by G₀W₀ in our tests."], "structure": {"cell": {"a": 10.739, "b": 3.835, "c": 16.462, "beta": 92.99}, "sites": [["C", "2a", 0.1191, 0, 0.2733], ["C", "2a", 0.1124, 0.9362, 0.8992], ["C", "2a", 0.1317, 0.8862, 0.9819], ["C", "2a", 0.1478, 0.1836, 0.5128], ["C", "2a", 0.159, 0.0939, 0.595], ["C", "2a", 0.2082, 0.864, 0.8471], ["C", "2a", 0.2442, 0.7496, 0.0154], ["C", "2a", 0.2455, 0.3493, 0.4774], ["C", "2a", 0.2652, 0.7098, 0.1039], ["C", "2a", 0.2707, 0.1683, 0.6423], ["C", "2a", 0.2813, 0.0777, 0.7269], ["C", "2a", 0.3195, 0.7194, 0.8793], ["C", "2a", 0.3368, 0.6607, 0.9623], ["C", "2a", 0.3565, 0.427, 0.5218], ["C", "2a", 0.3672, 0.3359, 0.6027], ["C", "2a", 0.3777, 0.5208, 0.138], ["H", "2a", 0.0268, 0.9063, 0.2525], ["H", "2a", 0.0249, 0.0428, 0.8743], ["H", "2a", 0.0594, 0.9545, 0.0224], ["H", "2a", 0.0619, 0.1254, 0.4781], ["H", "2a", 0.0887, 0.9064, 0.6886], ["H", "2a", 0.1254, 0.2814, 0.2644], ["H", "2a", 0.1368, 0.9338, 0.3372], ["H", "2a", 0.2364, 0.423, 0.4138], ["H", "2a", 0.37, 0.1334, 0.7597], ["H", "2a", 0.3632, 0.4259, 0.1991], ["H", "2a", 0.3919, 0.6508, 0.8387], ["H", "2a", 0.4002, 0.3029, 0.099], ["H", "2a", 0.4239, 0.5458, 0.9855], ["H", "2a", 0.4316, 0.5596, 0.4932], ["H", "2a", 0.4586, 0.6953, 0.1416], ["O", "2a", 0.0635, 0.9381, 0.6289], ["O", "2a", 0.2139, 0.827, 0.2307], ["N", "2a", 0.1853, 0.862, 0.1476], ["N", "2a", 0.1898, 0.9439, 0.7644], ["Br", "2a", 0.4804, 0.9484, 0.3381]], "relaxed_in": "r²SCAN+rVV10", "starting_structure": "a measured one from the Crystallography Open Database"}, "values": {"filled_shells": {"C 2p": {"electrons_per_atom": 2.8, "centre_eV": -5.18, "lower_mark_eV": -9.5, "upper_mark_eV": -1.3}, "H 1s": {"electrons_per_atom": 0.7, "centre_eV": -5.88, "lower_mark_eV": -9.9, "upper_mark_eV": -3.3}, "O 2p": {"electrons_per_atom": 4.4, "centre_eV": -4.85, "lower_mark_eV": -9.0, "upper_mark_eV": -0.9}, "N 2p": {"electrons_per_atom": 3.3, "centre_eV": -4.1, "lower_mark_eV": -8.7, "upper_mark_eV": -1.0}, "Br 4p": {"electrons_per_atom": 5.0, "centre_eV": -2.87, "lower_mark_eV": -5.9, "upper_mark_eV": -1.3}}, "shares_within_0.3_eV_of_the_valence_band_top_percent": {"C 2p": 57, "O 2p": 20, "N 2p": 17, "H 1s": 3, "Br 4p": 1, "the rest": 1}, "shares_within_0.3_eV_of_the_conduction_band_bottom_percent": {"C 2p": 72, "N 2p": 19, "O 2p": 4, "Br 4p": 1, "H 1s": 1, "the rest": 4}, "shares_of_the_highest_filled_state_percent": {"C 2p": 59, "N 2p": 20, "O 2p": 15, "H 1s": 2, "Br 4p": 2, "the rest": 1}, "shares_of_the_lowest_empty_state_percent": {"C 2p": 71, "N 2p": 19, "O 2p": 5, "H 1s": 1, "the rest": 4}}, "ground_state": {"method": "r²SCAN+rVV10", "program": "our DFT code", "energy_above_hull_meV_per_atom": 285, "magnetic_order": "none"}, "notes_on_the_results": {"notes": ["The remaining notes are on the crystal's structure and ground state.", "Its volume ends 5% smaller than in the measured structure from which it began. The calculation leaves out thermal and zero-point expansion."]}, "run_times": {"this_property": ["Our DFT code, r²SCAN+rVV10 single point with density of states (72 atoms, 63 k-points, 360-point k-mesh for the density of states): 9.1 min on 16 vCPUs (Intel Xeon)."]}}